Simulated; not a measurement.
{"formula": "Ga2TeSeS", "space_group": "Cc", "property": "orbital make-up of the electronic states", "method": {"name": "r²SCAN+rVV10, with Löwdin's projections of the states", "program": "our DFT code", "known_error": "In our tests on 61 crystals, our DFT code and VASP agreed within 0.05 eV on a centre and 1 point on a share nine times in ten, but another choice of orbitals often changes a share by 10 to 60% of itself, and typically moves a centre by 0.1 eV, or by 0.3 for an early metal's d and 0.7 for a metal's p."}, "notes": ["Our DFT code projects the states on free atoms' orbitals, made orthogonal by Löwdin's method, and our own script averages over energy, so counts and shares are approximate.", "A shell's centre is the mean energy of the middle 80% of its filled states, over all its element's atoms, and its marks are the means around their 10% and 90% points. Its count includes its share of the bonds, so a formally empty shell has one too.", "Energies are from the valence-band top, and states are counted down to −17 eV. A shell may have gaps between its marks, so its centre is a mean and needn't be a level. Weight in a distant band can pull a mark far out, and the centre too.", "The shares of the highest filled and the lowest empty state are means over any states that are degenerate with them. Those within 0.3 eV can differ, since a flatter band nearby can outweigh that state.", "The rest of the states lies in shells that aren't named, such as most elements' outer s, or in no orbital, as between the atoms.", "These states are calculated without spin–orbit coupling, which would split Se 4p and Te 5p.", "The remaining notes are on the crystal's structure and ground state.", "The gap in r²SCAN+rVV10 is typically 20 to 30% too narrow, by our tests."], "values": {"filled_shells": {"Ga 4s": {"electrons_per_atom": 1.1, "centre_eV": -7.47, "lower_mark_eV": -13.4, "upper_mark_eV": -4.2}, "Ga 4p": {"electrons_per_atom": 1.8, "centre_eV": null, "lower_mark_eV": null, "upper_mark_eV": -1.8}, "Te 5s": {"electrons_per_atom": 1.7, "centre_eV": -11.04, "lower_mark_eV": -12.3, "upper_mark_eV": -5.4}, "Te 5p": {"electrons_per_atom": 4.1, "centre_eV": -2.77, "lower_mark_eV": -6.0, "upper_mark_eV": -0.9}, "Se 4p": {"electrons_per_atom": 4.5, "centre_eV": -2.28, "lower_mark_eV": -5.4, "upper_mark_eV": -0.5}, "S 3p": {"electrons_per_atom": 4.5, "centre_eV": -3.61, "lower_mark_eV": -6.7, "upper_mark_eV": -1.5}}, "shares_within_0.3_eV_of_the_valence_band_top_percent": {"Se 4p": 67, "Te 5p": 20, "S 3p": 7, "Ga 4p": 3, "Ga 4s": 1, "Te 5s": 1, "the rest": 2}, "shares_within_0.3_eV_of_the_conduction_band_bottom_percent": {"Ga 4s": 32, "Ga 4p": 21, "Se 4p": 11, "Te 5p": 11, "S 3p": 6, "Te 5s": 2, "the rest": 17}, "shares_of_the_highest_filled_state_percent": {"Se 4p": 69, "Te 5p": 18, "S 3p": 7, "Ga 4p": 3, "the rest": 2}, "shares_of_the_lowest_empty_state_percent": {"Ga 4s": 45, "Se 4p": 13, "Ga 4p": 9, "Te 5p": 8, "S 3p": 6, "Te 5s": 4, "the rest": 16}}, "structure": {"cell": {"a": 12.01, "b": 6.633, "c": 7.419, "beta": 119.69}, "sites": [["Ga", "4a", 0, 0.0763, 0], ["Ga", "4a", 0.1477, 0.413, 0.4764], ["Te", "4a", 0.3552, 0.3641, 0.0977], ["Se", "4a", 0.1977, 0.0878, 0.6147], ["S", "4a", 0.031, 0.4132, 0.111]], "relaxed_in": "r²SCAN+rVV10", "starting_structure": "a calculated one from the Open Quantum Materials Database"}, "ground_state": {"method": "r²SCAN+rVV10", "program": "our DFT code", "energy_above_hull_meV_per_atom": 52, "magnetic_order": "none"}, "notes_on_the_results": {"notes": ["Part of Ga 4p lies far down, among the s bands, which pull its lower mark down to −13.1 eV, and can pull its centre too, which comes out at −5.66 eV, so neither is given as a value."]}, "run_times": {"this_property": ["Our DFT code, r²SCAN+rVV10 single point with density of states (10 atoms, 100 k-points, 1,089-point k-mesh for the density of states): 41 s on 16 vCPUs (AMD EPYC)."]}}